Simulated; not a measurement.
{"case": "Fe in place of Al or Ga at the interface of Al₀.₂₅Ga₀.₇₅N on GaN(0001)", "method": "The results below are calculated by density functional theory, and not measured. Each follows the name of its functional. The learned potential PET-MAD relaxed 100 starting structures. From its lowest and displacements of the best, r²SCAN in our DFT code (PAW, 500 eV, Gaussian smearing of 0.1 eV) relaxed 22 to 0.02 eV/Å on a shifted 4×4 k-mesh, and gave the listed sites' values on 10×10. The cell keeps the clean superlattice's size. HSE06, also in our DFT code, ran on the whole cell at r²SCAN's structures. Its value is its difference from r²SCAN on 4×4, added to r²SCAN's. Taking that on 3×3 instead moves the energies and shifts that are given by up to 0.01 eV. Band edges are the bulk crystal's in the same functional, placed in the cell by the potential at its atoms. A site has spin only where a moment is given, but HSE06 also allows it on the others that have no wide gap. Nothing has spin–orbit coupling.", "check_against_measurements": "Eight partition energies, of B, P and As between Si or Ge and SiGe and of Be and Zn at junctions on GaAs and InP, were compared with values worked out from measured concentrations, after scaling to the measured alloy where that differed. r²SCAN had the preferred side right in all eight and missed them by 0.05 eV (root mean square), and HSE06 by 0.07 eV, against 0.12 eV for guessing no preference. Arsenic was tested only against Ge, and the values on Si are means over two ordered alloys, of which that with 25% Ge gave P no preference. No measurement tested the segregation energies to the interface itself, the shifts, the offsets, any interstitial, any other dopant or host, or any other sort of junction.", "numerical_checks": "In 13 cases at such junctions, r²SCAN single points in VASP came within 0.02 eV of our DFT code's for one segregation energy each and any shift, and a finer k-mesh moved those by up to 0.02 eV. A longer search found no lower site for that energy. In eight more, with Li, Na, Cu, Br, Tl, Pb, Sc and Cd, r²SCAN in VASP came within 0.03 eV.", "limits": "This is one ordered interface at 0 K, with one dopant atom in each cell. It has no steps, dislocations, vacancies, clusters or second phases, which can dominate a real sample, and nothing tests whether so much of the dopant would dissolve.", "interface": "Calculated figures here are r²SCAN's, unless another method is named. The cell is a coherent (0001) superlattice of 23 Å of GaN and 23 Å of Al₀.₂₅Ga₀.₇₅N, in the wurtzite structure, at r²SCAN's lattice constant of GaN (a = 3.183 Å). The Al₀.₂₅Ga₀.₇₅N is stretched by 0.7% in the plane. The Al₀.₂₅Ga₀.₇₅N is an ordered stand-in for the random alloy, in which every N has one Al and three Ga neighbours. The two interfaces have opposite polarisation charges, and the doped one, in the cell's middle, has the Al₀.₂₅Ga₀.₇₅N on the Ga-polar face. In the clean cell no carriers screen those charges, so an electron's energy changes by −0.09 eV/nm upwards through the GaN and by +0.09 through the Al₀.₂₅Ga₀.₇₅N. These fields depend on the layers' thicknesses, and a dopant's carriers can screen them. The atoms and the period were relaxed in r²SCAN from the ideal lattice's sites. No intermixed or stepped interface was tried, and there are no dislocations.", "definitions": "The segregation energy is that of the cell with Fe on the lowest site found at the interface, less that with it on the lowest found in one side's interior, both in place of Al or Ga. It is negative where the dopant prefers the interface, which reaches from about 3.8 Å under the boundary to 2.6 Å over it. The boundary is the height at which GaN, below, meets Al₀.₂₅Ga₀.₇₅N. The energies in sites count from that lowest site at the interface. Every cell is neutral and has one dopant, so in an interior too the dopants form a sheet. Its carriers can pass to the other side, 1 to 2 nm away, so that reference isn't a bulk crystal's at a set Fermi level. The shift is the rise that the dopant gives to the bands of Al₀.₂₅Ga₀.₇₅N against those of GaN, from the electrostatic potential at each side's deep atoms, followed along its slope to the boundary. Only one of the cell's two interfaces is doped. An offset is the edge of Al₀.₂₅Ga₀.₇₅N less that of GaN. Sites that replace different atoms are compared at the chemical potentials that the crystals GaN and AlGa₃N₄ set. It wasn't tried in place of N or as an interstitial, where it may lie lower.", "warnings": ["There is no value at a lower density, so how far the results are from a lone dopant's is untested."], "dopant_density_in_1e14_per_cm2": 2.85, "segregation_energy_eV": {"from the interior of GaN": {"r2SCAN": -0.01, "HSE06": -0.02}, "from the interior of Al₀.₂₅Ga₀.₇₅N": {"r2SCAN": 0.0, "HSE06": 0.0}}, "band_offset_shift_eV": {"r2SCAN": 0.01, "HSE06": 0.0}, "lowest_site_at_the_interface": {"relaxed_in": "r2SCAN", "place": "the second atomic layer of Al₀.₂₅Ga₀.₇₅N", "sort": "in place of Ga", "height_over_the_boundary_A": 1.6, "neighbours": "4 N at 1.96 to 1.97 Å", "replaces_atom": 77, "moment_muB": {"r2SCAN": 5.0}}, "partition_energy_eV": {"inside Al₀.₂₅Ga₀.₇₅N less inside GaN": {"r2SCAN": -0.01, "HSE06": -0.02}}, "band_offsets_eV": {"r2SCAN": {"clean": {"valence": -0.21, "conduction": 0.32}, "doped": {"valence": -0.2, "conduction": 0.33}}, "HSE06": {"clean": {"valence": -0.21, "conduction": 0.3}, "doped": {"valence": -0.21, "conduction": 0.3}}}, "sites": [{"relaxed_in": "r2SCAN", "place": "the interior of GaN", "sort": "in place of Ga", "height_over_the_boundary_A": -11.3, "neighbours": "4 N at 1.96 to 1.97 Å", "replaces_atom": 37, "moment_muB": {"r2SCAN": 5.0}, "counts_as_the_interface": false, "energy_eV": {"r2SCAN": 0.01, "HSE06": 0.02}}, {"relaxed_in": "r2SCAN", "place": "the fifth atomic layer of GaN", "sort": "in place of Ga", "height_over_the_boundary_A": -6.2, "neighbours": "4 N at 1.96 to 1.97 Å", "replaces_atom": 53, "moment_muB": {"r2SCAN": 5.0}, "counts_as_the_interface": false, "energy_eV": {"r2SCAN": 0.01}}, {"relaxed_in": "r2SCAN", "place": "the third atomic layer of GaN", "sort": "in place of Ga", "height_over_the_boundary_A": -3.6, "neighbours": "4 N at 1.96 to 1.97 Å", "replaces_atom": 63, "moment_muB": {"r2SCAN": 5.0}, "counts_as_the_interface": true, "energy_eV": {"r2SCAN": 0.01}, "band_offset_shift_eV": {"r2SCAN": -0.02}}, {"relaxed_in": "r2SCAN", "place": "the first atomic layer of GaN", "sort": "in place of Ga", "height_over_the_boundary_A": -1.0, "neighbours": "4 N at 1.96 Å", "replaces_atom": 71, "moment_muB": {"r2SCAN": 5.0}, "counts_as_the_interface": true, "energy_eV": {"r2SCAN": 0.01}, "band_offset_shift_eV": {"r2SCAN": -0.02}}, {"relaxed_in": "r2SCAN", "place": "the first atomic layer of GaN", "sort": "in place of Ga", "height_over_the_boundary_A": -1.0, "neighbours": "4 N at 1.96 to 1.97 Å", "replaces_atom": 69, "moment_muB": {"r2SCAN": 5.0}, "counts_as_the_interface": true, "energy_eV": {"r2SCAN": 0.01, "HSE06": 0.01}, "band_offset_shift_eV": {"r2SCAN": 0.0, "HSE06": -0.01}}, {"relaxed_in": "r2SCAN", "place": "the second atomic layer of Al₀.₂₅Ga₀.₇₅N", "sort": "in place of Ga", "height_over_the_boundary_A": 1.6, "neighbours": "4 N at 1.96 to 1.97 Å", "replaces_atom": 77, "moment_muB": {"r2SCAN": 5.0}, "counts_as_the_interface": true, "energy_eV": {"r2SCAN": 0.0, "HSE06": 0.0}, "band_offset_shift_eV": {"r2SCAN": 0.01, "HSE06": 0.0}}, {"relaxed_in": "r2SCAN", "place": "the interior of Al₀.₂₅Ga₀.₇₅N", "sort": "in place of Ga", "height_over_the_boundary_A": 11.8, "neighbours": "4 N at 1.97 Å", "replaces_atom": 109, "moment_muB": {"r2SCAN": 5.0}, "counts_as_the_interface": false, "energy_eV": {"r2SCAN": 0.0, "HSE06": 0.0}}, {"relaxed_in": "r2SCAN", "place": "the interior of Al₀.₂₅Ga₀.₇₅N", "sort": "in place of Al", "height_over_the_boundary_A": 11.8, "neighbours": "4 N at 1.96 Å", "replaces_atom": 111, "moment_muB": {"r2SCAN": 5.0}, "counts_as_the_interface": false, "energy_eV": {"r2SCAN": 0.02}}], "change_in_an_electrons_potential_energy": {"about": "In r²SCAN, with the dopant on that lowest site: the median over the other atoms in slices of 4 Å, against the deep atoms of GaN.", "height_over_the_boundary_A": [-22, -18, -14, -10, -6, -2, 2, 6, 10, 14, 18, 22], "eV": [0.0, 0.0, 0.0, 0.0, 0.0, 0.01, 0.0, 0.0, 0.01, 0.0, 0.0, 0.0]}, "structures": {"about": "Cartesian positions in Å, both relaxed in r²SCAN. The doped one has the lowest site at the interface, and began from PET-MAD's relaxed structure. Atoms count from 1.", "cell": [[6.3656, 0.0, 0.0], [-3.1828, 5.5127, 0.0], [0.0, 0.0, 46.383]], "boundary_z": 23.05, "clean": ["N -0.001 1.840 0.713", "N -1.591 4.593 0.712", "N 3.182 1.838 0.668", "N 1.589 4.593 0.713", "Ga 1.595 0.922 1.338", "Ga 4.768 0.922 1.338", "Ga -0.001 3.675 1.350", "Ga 3.181 3.670 1.338", "N 1.592 0.920 3.293", "N 4.771 0.920 3.293", "N -0.001 3.675 3.301", "N 3.181 3.673 3.293", "Ga -0.001 1.837 3.931", "Ga -1.594 4.595 3.931", "Ga 3.181 1.838 3.934", "Ga 1.591 4.595 3.931", "N -0.001 1.837 5.886", "N -1.593 4.594 5.886", "N 3.181 1.838 5.888", "N 1.591 4.594 5.886", "Ga 1.590 0.919 6.523", "Ga 4.773 0.919 6.524", "Ga -0.001 3.675 6.521", "Ga 3.181 3.676 6.523", "N 1.590 0.919 8.478", "N 4.773 0.919 8.478", "N -0.002 3.675 8.477", "N 3.181 3.675 8.478", "Ga -0.001 1.838 9.114", "Ga -1.593 4.594 9.114", "Ga 3.181 1.838 9.114", "Ga 1.590 4.594 9.114", "N -0.001 1.838 11.069", "N -1.593 4.594 11.069", "N 3.182 1.838 11.069", "N 1.590 4.594 11.069", "Ga 1.590 0.919 11.705", "Ga 4.773 0.919 11.706", "Ga -0.002 3.675 11.706", "Ga 3.181 3.675 11.705", "N 1.590 0.919 13.660", "N 4.773 0.919 13.660", "N -0.001 3.676 13.660", "N 3.181 3.676 13.660", "Ga -0.001 1.838 14.297", "Ga -1.593 4.594 14.297", "Ga 3.182 1.838 14.297", "Ga 1.590 4.594 14.297", "N -0.001 1.838 16.252", "N -1.592 4.594 16.251", "N 3.181 1.838 16.251", "N 1.590 4.594 16.252", "Ga 1.590 0.919 16.888", "Ga 4.773 0.919 16.888", "Ga -0.001 3.676 16.890", "Ga 3.181 3.676 16.888", "N 1.590 0.919 18.842", "N 4.773 0.919 18.842", "N -0.001 3.676 18.845", "N 3.181 3.676 18.842", "Ga -0.001 1.837 19.480", "Ga -1.594 4.595 19.480", "Ga 3.181 1.838 19.478", "Ga 1.591 4.595 19.480", "N -0.001 1.835 21.436", "N -1.595 4.596 21.436", "N 3.181 1.838 21.430", "N 1.593 4.596 21.436", "Ga 1.592 0.920 22.075", "Ga 4.771 0.920 22.074", "Ga -0.001 3.675 22.064", "Ga 3.182 3.674 22.075", "N 1.621 0.937 24.034", "N 4.742 0.937 24.034", "N -0.001 3.675 24.010", "N 3.182 3.640 24.034", "Ga -0.001 1.838 24.651", "Ga -1.592 4.594 24.651", "Al 3.182 1.838 24.638", "Ga 1.590 4.594 24.651", "N 0.000 1.873 26.607", "N -1.561 4.576 26.607", "N 3.182 1.838 26.532", "N 1.560 4.576 26.607", "Ga 1.597 0.923 27.211", "Ga 4.767 0.923 27.212", "Al 0.000 3.675 27.207", "Ga 3.182 3.668 27.211", "N 1.624 0.938 29.168", "N 4.741 0.938 29.168", "N 0.000 3.675 29.098", "N 3.182 3.637 29.168", "Ga 0.000 1.844 29.773", "Ga -1.586 4.591 29.772", "Al 3.183 1.838 29.773", "Ga 1.586 4.591 29.773", "N 0.000 1.875 31.730", "N -1.559 4.575 31.729", "N 3.183 1.838 31.663", "N 1.559 4.575 31.730", "Ga 1.597 0.922 32.336", "Ga 4.769 0.922 32.336", "Al 0.000 3.675 32.334", "Ga 3.183 3.669 32.336", "N 1.624 0.938 34.292", "N 4.742 0.938 34.292", "N 0.000 3.675 34.224", "N 3.183 3.638 34.292", "Ga 0.000 1.844 34.898", "Ga -1.586 4.591 34.898", "Al 3.183 1.838 34.897", "Ga 1.586 4.591 34.898", "N 0.000 1.876 36.855", "N -1.559 4.575 36.855", "N 3.183 1.838 36.787", "N 1.559 4.575 36.855", "Ga 1.596 0.922 37.460", "Ga 4.769 0.922 37.460", "Al 0.000 3.675 37.459", "Ga 3.182 3.669 37.460", "N 1.623 0.938 39.417", "N 4.742 0.938 39.417", "N 0.000 3.676 39.350", "N 3.182 3.638 39.417", "Ga 0.000 1.844 40.023", "Ga -1.586 4.591 40.023", "Al 3.182 1.838 40.020", "Ga 1.586 4.591 40.023", "N -0.001 1.876 41.980", "N -1.559 4.575 41.980", "N 3.182 1.838 41.909", "N 1.558 4.575 41.980", "Ga 1.597 0.923 42.584", "Ga 4.767 0.923 42.584", "Al -0.001 3.675 42.585", "Ga 3.182 3.668 42.584", "N 1.625 0.939 44.540", "N 4.738 0.939 44.540", "N -0.001 3.675 44.478", "N 3.182 3.635 44.540", "Ga -0.001 1.842 45.144", "Ga -1.589 4.592 45.143", "Al 3.182 1.838 45.152", "Ga 1.587 4.592 45.144"], "doped": ["N 0.000 1.842 0.713", "N -1.590 4.595 0.713", "N 3.183 1.840 0.668", "N 1.590 4.595 0.713", "Ga 1.596 0.924 1.338", "Ga 4.769 0.924 1.338", "Ga 0.000 3.677 1.350", "Ga 3.183 3.671 1.338", "N 1.593 0.922 3.293", "N 4.772 0.922 3.293", "N 0.000 3.677 3.301", "N 3.183 3.675 3.293", "Ga 0.000 1.838 3.930", "Ga -1.592 4.596 3.930", "Ga 3.183 1.839 3.934", "Ga 1.592 4.596 3.930", "N 0.000 1.838 5.885", "N -1.592 4.596 5.885", "N 3.183 1.839 5.887", "N 1.592 4.596 5.885", "Ga 1.591 0.920 6.523", "Ga 4.774 0.920 6.523", "Ga 0.000 3.676 6.521", "Ga 3.183 3.677 6.523", "N 1.591 0.920 8.477", "N 4.774 0.920 8.477", "N 0.000 3.676 8.476", "N 3.183 3.676 8.477", "Ga 0.000 1.839 9.113", "Ga -1.591 4.595 9.113", "Ga 3.183 1.838 9.113", "Ga 1.591 4.595 9.113", "N 0.000 1.838 11.068", "N -1.591 4.594 11.068", "N 3.183 1.838 11.068", "N 1.591 4.594 11.068", "Ga 1.591 0.919 11.704", "Ga 4.774 0.919 11.704", "Ga 0.000 3.676 11.704", "Ga 3.183 3.676 11.704", "N 1.591 0.919 13.658", "N 4.774 0.919 13.659", "N 0.000 3.675 13.658", "N 3.183 3.675 13.659", "Ga 0.000 1.838 14.295", "Ga -1.591 4.594 14.295", "Ga 3.183 1.838 14.295", "Ga 1.591 4.594 14.295", "N 0.000 1.838 16.250", "N -1.591 4.594 16.249", "N 3.183 1.837 16.249", "N 1.591 4.594 16.250", "Ga 1.591 0.919 16.885", "Ga 4.774 0.919 16.886", "Ga 0.000 3.675 16.887", "Ga 3.183 3.675 16.885", "N 1.591 0.918 18.840", "N 4.775 0.918 18.840", "N 0.000 3.675 18.843", "N 3.183 3.675 18.839", "Ga 0.000 1.836 19.478", "Ga -1.593 4.594 19.477", "Ga 3.183 1.838 19.474", "Ga 1.593 4.594 19.477", "N 0.000 1.834 21.434", "N -1.594 4.594 21.433", "N 3.183 1.839 21.427", "N 1.594 4.594 21.433", "Ga 1.595 0.918 22.072", "Ga 4.771 0.918 22.072", "Ga 0.000 3.676 22.061", "Ga 3.183 3.673 22.073", "N 1.636 0.929 24.028", "N 4.730 0.928 24.028", "N 0.000 3.686 24.007", "N 3.183 3.640 24.033", "Fe 0.000 1.835 24.651", "Ga -1.593 4.594 24.653", "Al 3.183 1.838 24.638", "Ga 1.593 4.594 24.653", "N 0.000 1.877 26.623", "N -1.561 4.579 26.608", "N 3.183 1.840 26.533", "N 1.561 4.579 26.608", "Ga 1.600 0.924 27.214", "Ga 4.765 0.924 27.214", "Al 0.000 3.681 27.210", "Ga 3.183 3.671 27.214", "N 1.626 0.941 29.172", "N 4.740 0.941 29.172", "N 0.000 3.682 29.103", "N 3.183 3.641 29.170", "Ga 0.000 1.849 29.772", "Ga -1.586 4.595 29.776", "Al 3.183 1.842 29.777", "Ga 1.586 4.595 29.776", "N 0.000 1.879 31.730", "N -1.559 4.579 31.733", "N 3.183 1.841 31.666", "N 1.559 4.579 31.733", "Ga 1.596 0.926 32.337", "Ga 4.769 0.926 32.337", "Al 0.000 3.679 32.336", "Ga 3.183 3.673 32.339", "N 1.624 0.941 34.294", "N 4.742 0.941 34.294", "N 0.000 3.678 34.226", "N 3.183 3.641 34.295", "Ga 0.000 1.847 34.900", "Ga -1.586 4.594 34.900", "Al 3.183 1.841 34.898", "Ga 1.586 4.594 34.900", "N 0.000 1.878 36.856", "N -1.559 4.578 36.856", "N 3.183 1.841 36.789", "N 1.559 4.578 36.856", "Ga 1.597 0.925 37.462", "Ga 4.769 0.925 37.462", "Al 0.000 3.678 37.461", "Ga 3.183 3.672 37.462", "N 1.624 0.940 39.418", "N 4.742 0.940 39.418", "N 0.000 3.678 39.351", "N 3.183 3.641 39.418", "Ga 0.000 1.847 40.024", "Ga -1.586 4.594 40.024", "Al 3.183 1.840 40.021", "Ga 1.586 4.594 40.024", "N 0.000 1.878 41.981", "N -1.559 4.578 41.981", "N 3.183 1.840 41.910", "N 1.559 4.578 41.981", "Ga 1.598 0.925 42.585", "Ga 4.767 0.925 42.585", "Al 0.000 3.678 42.586", "Ga 3.183 3.670 42.585", "N 1.626 0.941 44.541", "N 4.739 0.941 44.541", "N 0.000 3.678 44.478", "N 3.183 3.637 44.541", "Ga 0.000 1.844 45.144", "Ga -1.588 4.594 45.144", "Al 3.183 1.840 45.153", "Ga 1.588 4.594 45.144"]}, "run_times": ["r²SCAN relaxation in our DFT code, 23 runs (144 atoms): 77 to 1,062 s each on 16 vCPUs (AMD EPYC, Intel Xeon).", "search of the dopant's sites with the learned potential PET-MAD (144 atoms): 220 s on 16 vCPUs (Intel Xeon).", "r²SCAN single point in our DFT code, 13 runs (4 to 144 atoms): 7 to 311 s each on 16 vCPUs (AMD EPYC).", "r²SCAN single point in our DFT code, 8 runs (144 atoms): 540 to 935 s each on 60 vCPUs (Intel Xeon).", "run in our DFT code that needed a larger machine (144 atoms): 211 s on 16 vCPUs (AMD EPYC).", "HSE06 single point in our DFT code, 5 runs (144 atoms): 93 to 508 s each on 60 vCPUs (AMD EPYC, Intel Xeon).", "HSE06 single point in our DFT code (144 atoms): 199 s on 16 vCPUs (AMD EPYC).", "HSE06 single point in our DFT code, 4 runs (144 atoms): 202 to 246 s each on 32 vCPUs (AMD EPYC).", "r²SCAN band edges of a bulk crystal in our DFT code, 4 runs (4 to 16 atoms): 6 to 23 s each on 16 vCPUs (AMD EPYC).", "HSE06 band edges of a bulk crystal in our DFT code, 2 runs (4 to 16 atoms): 10 to 40 s each on 16 vCPUs (AMD EPYC)."]}